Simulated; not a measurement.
{"series": "Core levels after a step on several surfaces: AcOH replaces a surface OH with OAc, releasing H₂O", "what_changes": "the surface", "about": "These values are gathered from the members' own records, and the series may have further members that aren't given here. A pair of members is compared in the methods that have both. The methods disagree on it if two put it in opposite orders, each by more than any stated margin, and it's otherwise too close to tell if one is within that margin. Signs are counted likewise. A percentage is null where the mean size is within the margin. Agreement between methods doesn't show that they're right.", "quantities": [{"quantity": "O 1s binding energy from the clean face's vacuum level, in eV", "methods_and_checks": ["Plane-wave PAW DFT in VASP 6.6.1, as the difference of total energies with and without a core hole, corrected on a surface for the hole's periodic images. Each functional takes the same structure, which r²SCAN+rVV10 in our DFT code relaxed, mostly from a learned potential's proposal. Each element's binding energies are tied to one measured line, so the functionals' agreement on their size shows little, and it's their changes between members that test them. The runs have a frozen core, and on our test molecules r²SCAN's 2p shifts of Al, Si, P and S were on average 6 to 7% larger than all-electron PySCF's, by up to 0.6 eV, and some metals' were off by as large a share or more. A small shift whose initial- and final-state parts nearly cancel can be off by a larger one. A member with unlike atoms of an element gives the sort that its note names. Unless the quantity names an element, that atom can be of another element from one member to the next, as the one that binds comes first. Outside metals each face has its own zero, its vacuum level, so a change of binding energy between faces includes that of their potentials, and spectra wouldn't show it as it stands. Members can differ in their site and coverage, and their own records have the known errors."], "members": [{"member": "hydroxylated anatase TiO₂(001), with 4.7 terminal OH per nm²", "note": "1s of O in C2H3O2, bonded to C, and to Ti of the surface", "r²SCAN": 537.4, "HSE06": 537.43, "PBEsol": 537.41}, {"member": "hydroxylated bixbyite In₂O₃(111), with 3.4 bridging OH per nm²", "note": "1s of O in C2H3O2, bonded to C, and to In of the surface", "r²SCAN": 536.15, "HSE06": 536.1, "PBEsol": 536.18}, {"member": "hydroxylated hexagonal La₂O₃(0001), with 10.0 OH per nm²", "note": "1s of O in C2H3O2, bonded to C, and to 2 La of the surface; its own record has a doubt; its sort is unchecked against measurements. Its energy was slow to settle, as La₂O₃'s is without a hole too.", "r²SCAN": 535.64, "HSE06": 535.6, "PBEsol": 535.66}, {"member": "hydroxylated rutile SnO₂(110), with 4.7 terminal OH and 4.7 bridging OH per nm²", "note": "1s of O in C2H3O2, bonded to C, and to Sn of the surface; its sort is unchecked against measurements", "r²SCAN": 537.18, "HSE06": 537.17, "PBEsol": 537.11}, {"member": "hydroxylated wurtzite ZnO(0001), with 5.6 bridging OH per nm²", "note": "1s of O in C2H3O2, bonded to C, and to Zn of the surface; its own record has a doubt", "r²SCAN": 535.08, "HSE06": 535.03, "PBEsol": 535.13}, {"member": "hydroxylated β-Ga₂O₃(010), with 5.8 terminal OH and 5.8 bridging OH per nm²", "note": "1s of O in C2H3O2, bonded to C, and to Ga of the surface; its sort is unchecked against measurements", "r²SCAN": 537.04, "HSE06": 537.04, "PBEsol": 537.04}], "agreement": {"margin": 0.1, "all methods": {"on_each_member's_sign": {"agree": 6, "disagree": 0}, "on_each_pair's_order": {"agree": 14, "disagree": 0, "too_close_to_tell": 1}}, "HSE06 against r²SCAN": {"on_each_member's_sign": {"agree": 6, "disagree": 0}, "on_each_pair's_order": {"agree": 15, "disagree": 0}, "mean_difference": -0.02, "mean_absolute_difference_as_percent_of_the_mean_size": 0.0, "mean_absolute_difference_in_changes_between_members_as_percent_of_their_mean_size": 3.4}, "PBEsol against r²SCAN": {"on_each_member's_sign": {"agree": 6, "disagree": 0}, "on_each_pair's_order": {"agree": 14, "disagree": 0, "too_close_to_tell": 1}, "mean_difference": 0.00667, "mean_absolute_difference_as_percent_of_the_mean_size": 0.0, "mean_absolute_difference_in_changes_between_members_as_percent_of_their_mean_size": 4.1}}}, {"quantity": "C 1s binding energy from the clean face's vacuum level, in eV", "methods_and_checks": ["Plane-wave PAW DFT in VASP 6.6.1, as the difference of total energies with and without a core hole, corrected on a surface for the hole's periodic images. Each functional takes the same structure, which r²SCAN+rVV10 in our DFT code relaxed, mostly from a learned potential's proposal. Each element's binding energies are tied to one measured line, so the functionals' agreement on their size shows little, and it's their changes between members that test them. The runs have a frozen core, and on our test molecules r²SCAN's 2p shifts of Al, Si, P and S were on average 6 to 7% larger than all-electron PySCF's, by up to 0.6 eV, and some metals' were off by as large a share or more. A small shift whose initial- and final-state parts nearly cancel can be off by a larger one. A member with unlike atoms of an element gives the sort that its note names. Unless the quantity names an element, that atom can be of another element from one member to the next, as the one that binds comes first. Outside metals each face has its own zero, its vacuum level, so a change of binding energy between faces includes that of their potentials, and spectra wouldn't show it as it stands. Members can differ in their site and coverage, and their own records have the known errors."], "members": [{"member": "hydroxylated anatase TiO₂(001), with 4.7 terminal OH per nm²", "note": "1s of C in C2H3O2, bonded to 2 O and C; its own record has a doubt. Its energy was slow to settle, probably as electrons drifted into a level that the hole pulls down, so every functional's value may include some or all of that transfer.", "HSE06": 294.61, "PBEsol": 294.15}, {"member": "hydroxylated bixbyite In₂O₃(111), with 3.4 bridging OH per nm²", "note": "1s of C in C2H3O2, bonded to 2 O and C; its own record has a doubt. Its energy was slow to settle, probably as electrons drifted into a level that the hole pulls down, so every functional's value may include some or all of that transfer.", "r²SCAN": 293.0, "HSE06": 293.28, "PBEsol": 292.84}, {"member": "hydroxylated hexagonal La₂O₃(0001), with 10.0 OH per nm²", "note": "1s of C in C2H3O2, bonded to 2 O and C; its own record has a doubt; its sort is unchecked against measurements. Its energy was slow to settle, as La₂O₃'s is without a hole too.", "r²SCAN": 292.58, "HSE06": 292.87, "PBEsol": 292.5}, {"member": "hydroxylated rutile SnO₂(110), with 4.7 terminal OH and 4.7 bridging OH per nm²", "note": "1s of C in C2H3O2, bonded to 2 O and C; its sort is unchecked against measurements", "r²SCAN": 293.97, "HSE06": 294.22, "PBEsol": 293.72}, {"member": "hydroxylated wurtzite ZnO(0001), with 5.6 bridging OH per nm²", "note": "1s of C in C2H3O2, bonded to 2 O and C; its own record has a doubt. Its energy was slow to settle, probably as electrons drifted into a level that the hole pulls down, so every functional's value may include some or all of that transfer.", "r²SCAN": 291.8, "HSE06": 292.12, "PBEsol": 291.68}, {"member": "hydroxylated β-Ga₂O₃(010), with 5.8 terminal OH and 5.8 bridging OH per nm²", "note": "1s of C in C2H3O2, bonded to 2 O and C; its own record has a doubt; its sort is unchecked against measurements. Its energy was slow to settle, probably as electrons drifted into a level that the hole pulls down, so every functional's value may include some or all of that transfer.", "r²SCAN": 293.83, "HSE06": 294.12, "PBEsol": 293.63}]}, {"quantity": "shift from the substrate's own line, of a surface atom that the species has changed, in eV", "methods_and_checks": ["Plane-wave PAW DFT in VASP 6.6.1, as the difference of total energies with and without a core hole, corrected on a surface for the hole's periodic images. Each functional takes the same structure, which r²SCAN+rVV10 in our DFT code relaxed, mostly from a learned potential's proposal. Each element's binding energies are tied to one measured line, so the functionals' agreement on their size shows little, and it's their changes between members that test them. The runs have a frozen core, and on our test molecules r²SCAN's 2p shifts of Al, Si, P and S were on average 6 to 7% larger than all-electron PySCF's, by up to 0.6 eV, and some metals' were off by as large a share or more. A small shift whose initial- and final-state parts nearly cancel can be off by a larger one. A member with unlike atoms of an element gives the sort that its note names. Unless the quantity names an element, that atom can be of another element from one member to the next, as the one that binds comes first. Outside metals each face has its own zero, its vacuum level, so a change of binding energy between faces includes that of their potentials, and spectra wouldn't show it as it stands. Members can differ in their site and coverage, and their own records have the known errors."], "members": [{"member": "hydroxylated anatase TiO₂(001), with 4.7 terminal OH per nm²", "note": "2p3/2 of surface Ti bonded to 4 O, and to O of the species", "r²SCAN": -0.18, "HSE06": -0.23, "PBEsol": -0.15}, {"member": "hydroxylated bixbyite In₂O₃(111), with 3.4 bridging OH per nm²", "note": "3d5/2 of surface In bonded to 5 O, and to O of the species", "r²SCAN": 0.12, "HSE06": 0.12, "PBEsol": 0.12}, {"member": "hydroxylated rutile SnO₂(110), with 4.7 terminal OH and 4.7 bridging OH per nm²", "note": "3d5/2 of surface Sn bonded to 5 O, and to O of the species; its sort is unchecked against measurements", "r²SCAN": 0.24, "HSE06": 0.24, "PBEsol": 0.23}, {"member": "hydroxylated wurtzite ZnO(0001), with 5.6 bridging OH per nm²", "note": "2p3/2 of surface Zn bonded to 3 O, and to O of the species; its own record has a doubt. Its polar slab has a field that, by a PBEsol test of one ending, lowers the top's lines against the substrate's own by roughly 0.2 eV, which can be most of a shift.", "r²SCAN": 0.29, "HSE06": 0.35, "PBEsol": 0.21}, {"member": "hydroxylated β-Ga₂O₃(010), with 5.8 terminal OH and 5.8 bridging OH per nm²", "note": "2p3/2 of surface Ga bonded to 4 O, and to 2 O of the species; its sort is unchecked against measurements", "r²SCAN": 0.06, "HSE06": 0.07, "PBEsol": 0.06}], "agreement": {"margin": 0.1, "all methods": {"on_each_member's_sign": {"agree": 4, "disagree": 0, "too_close_to_tell": 1}, "on_each_pair's_order": {"agree": 7, "disagree": 0, "too_close_to_tell": 3}}, "HSE06 against r²SCAN": {"on_each_member's_sign": {"agree": 4, "disagree": 0, "too_close_to_tell": 1}, "on_each_pair's_order": {"agree": 8, "disagree": 0, "too_close_to_tell": 2}, "mean_difference": 0.004, "mean_absolute_difference_as_percent_of_the_mean_size": 13.5, "mean_absolute_difference_in_changes_between_members_as_percent_of_their_mean_size": 20.5}, "PBEsol against r²SCAN": {"on_each_member's_sign": {"agree": 4, "disagree": 0, "too_close_to_tell": 1}, "on_each_pair's_order": {"agree": 7, "disagree": 0, "too_close_to_tell": 3}, "mean_difference": -0.012, "mean_absolute_difference_as_percent_of_the_mean_size": 13.5, "mean_absolute_difference_in_changes_between_members_as_percent_of_their_mean_size": 20.5}}}]}